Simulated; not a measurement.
{"formula": "AuNb(PO4)2", "space_group": "C2/m", "property": "infrared spectrum", "method": {"name": "r²SCAN, from the harmonic vibrations at Γ and the Born charges", "program": "dft", "known_error": "In our tests of r²SCAN on 200 measured infrared and Raman lines of 41 crystals, half of the frequencies were within 1.6% and nine in ten within 7%, soft ones worst, but no intensity was compared with a measurement."}, "notes": ["By symmetry, the optical modes are 9Ag + 6Bg, seen in Raman spectra alone; and 7Au + 11Bu, seen in infrared spectra alone.", "Only a few kinds of bond are examined in naming a mode's motion, so it may also stretch others.", "The lines are at their harmonic, transverse frequencies, and a negative one is imaginary. Stability away from Γ wasn't calculated. Intensities are areas, averaged over directions and for a mole of the formula as it's written. A relative one has the largest as 100, and is null where symmetry forbids the line. Brackets give the direction of the field that is absorbed. Only the main shares of the kinetic energy are given.", "The values leave out spin–orbit coupling.", "The remaining notes are on the crystal's structure and ground state.", "In our tests on compounds of Rh, Ir, Pd, Pt or Au with oxygen or a halogen, the gap in r²SCAN was typically 30 to 50% narrower than HSE06's, which may itself be too wide.", "With spin–orbit coupling a gap in r²SCAN is usually too narrow, so it needn't be nearer the real one than the gap without."], "caution": "Some of these results are doubtful; see the notes after them.", "values": {"infrared_active_lines": 18, "strongest_line_cm-1": null, "as_calculated_for_the_unstable_structure": {"strongest_line_cm-1": 921, "its_intensity_km_per_mol": 4739, "total_intensity_km_per_mol": 17436, "highest_polar_longitudinal_frequency_cm-1": 1241, "lines": [{"frequency_cm-1": -42, "symmetry": "Bg", "relative_intensity": null, "raman_active": true, "kinetic_energy": "O 100%", "motion": "turns PO₄ groups"}, {"frequency_cm-1": 70, "symmetry": "Au (∥ b)", "relative_intensity": 0, "raman_active": false, "kinetic_energy": "Au 56%, O 18%, Nb 17%"}, {"frequency_cm-1": 75, "symmetry": "Bu (⊥ b)", "relative_intensity": 0, "raman_active": false, "kinetic_energy": "Au 53%, O 21%, Nb 18%"}, {"frequency_cm-1": 76, "symmetry": "Bg", "relative_intensity": null, "raman_active": true, "kinetic_energy": "O 91%", "motion": "turns PO₄ groups"}, {"frequency_cm-1": 131, "symmetry": "Ag", "relative_intensity": null, "raman_active": true, "kinetic_energy": "O 88%", "motion": "turns PO₄ groups"}, {"frequency_cm-1": 144, "symmetry": "Bu (⊥ b)", "relative_intensity": 0, "raman_active": false, "kinetic_energy": "Au 47%, O 30%, Nb 18%"}, {"frequency_cm-1": 175, "symmetry": "Au (∥ b)", "relative_intensity": 0, "raman_active": false, "kinetic_energy": "O 98%", "motion": "turns PO₄ groups"}, {"frequency_cm-1": 194, "symmetry": "Bg", "relative_intensity": null, "raman_active": true, "kinetic_energy": "O 90%", "motion": "shifts PO₄ groups"}, {"frequency_cm-1": 222, "symmetry": "Au (∥ b)", "relative_intensity": 0, "raman_active": false, "kinetic_energy": "O 99%", "motion": "turns PO₄ groups"}, {"frequency_cm-1": 242, "symmetry": "Bu (⊥ b)", "relative_intensity": 14, "raman_active": false, "kinetic_energy": "O 57%, Nb 36%"}, {"frequency_cm-1": 271, "symmetry": "Au (∥ b)", "relative_intensity": 28, "raman_active": false, "kinetic_energy": "Nb 52%, O 48%"}, {"frequency_cm-1": 275, "symmetry": "Ag", "relative_intensity": null, "raman_active": true, "kinetic_energy": "O 69%, P 31%", "motion": "shifts PO₄ groups"}, {"frequency_cm-1": 321, "symmetry": "Bu (⊥ b)", "relative_intensity": 20, "raman_active": false, "kinetic_energy": "O 73%, Nb 19%"}, {"frequency_cm-1": 368, "symmetry": "Au (∥ b)", "relative_intensity": 8, "raman_active": false, "kinetic_energy": "O 97%", "motion": "bends PO₄ groups"}, {"frequency_cm-1": 383, "symmetry": "Ag", "relative_intensity": null, "raman_active": true, "kinetic_energy": "O 85%, P 15%"}, {"frequency_cm-1": 388, "symmetry": "Bu (⊥ b)", "relative_intensity": 9, "raman_active": false, "kinetic_energy": "Nb 54%, O 39%"}, {"frequency_cm-1": 430, "symmetry": "Bg", "relative_intensity": null, "raman_active": true, "kinetic_energy": "O 100%", "motion": "bends PO₄ groups"}, {"frequency_cm-1": 446, "symmetry": "Ag", "relative_intensity": null, "raman_active": true, "kinetic_energy": "O 100%", "motion": "bends PO₄ groups"}, {"frequency_cm-1": 448, "symmetry": "Bu (⊥ b)", "relative_intensity": 14, "raman_active": false, "kinetic_energy": "O 91%", "motion": "bends PO₄ groups"}, {"frequency_cm-1": 536, "symmetry": "Bu (⊥ b)", "relative_intensity": 0, "raman_active": false, "kinetic_energy": "O 54%, P 39%", "motion": "bends PO₄ groups"}, {"frequency_cm-1": 545, "symmetry": "Ag", "relative_intensity": null, "raman_active": true, "kinetic_energy": "O 63%, P 37%", "motion": "bends PO₄ groups"}, {"frequency_cm-1": 571, "symmetry": "Bg", "relative_intensity": null, "raman_active": true, "kinetic_energy": "O 51%, P 49%", "motion": "bends PO₄ groups"}, {"frequency_cm-1": 595, "symmetry": "Au (∥ b)", "relative_intensity": 0, "raman_active": false, "kinetic_energy": "O 52%, P 38%", "motion": "bends PO₄ groups"}, {"frequency_cm-1": 631, "symmetry": "Ag", "relative_intensity": null, "raman_active": true, "kinetic_energy": "O 63%, P 37%", "motion": "bends PO₄ groups"}, {"frequency_cm-1": 646, "symmetry": "Bu (⊥ b)", "relative_intensity": 3, "raman_active": false, "kinetic_energy": "O 56%, P 36%", "motion": "bends PO₄ groups"}, {"frequency_cm-1": 908, "symmetry": "Bu (⊥ b)", "relative_intensity": 100, "raman_active": false, "kinetic_energy": "O 67%, P 32%", "motion": "stretches P–O antisymmetrically"}, {"frequency_cm-1": 921, "symmetry": "Au (∥ b)", "relative_intensity": 100, "raman_active": false, "kinetic_energy": "O 63%, P 37%", "motion": "stretches P–O antisymmetrically"}, {"frequency_cm-1": 928, "symmetry": "Ag", "relative_intensity": null, "raman_active": true, "kinetic_energy": "O 71%, P 29%", "motion": "stretches P–O antisymmetrically"}, {"frequency_cm-1": 935, "symmetry": "Bg", "relative_intensity": null, "raman_active": true, "kinetic_energy": "O 69%, P 31%", "motion": "stretches P–O antisymmetrically"}, {"frequency_cm-1": 1053, "symmetry": "Bu (⊥ b)", "relative_intensity": 29, "raman_active": false, "kinetic_energy": "O 93%", "motion": "stretches P–O"}, {"frequency_cm-1": 1101, "symmetry": "Ag", "relative_intensity": null, "raman_active": true, "kinetic_energy": "O 99%", "motion": "stretches P–O symmetrically"}, {"frequency_cm-1": 1143, "symmetry": "Bu (⊥ b)", "relative_intensity": 42, "raman_active": false, "kinetic_energy": "O 65%, P 34%", "motion": "stretches P–O antisymmetrically"}, {"frequency_cm-1": 1235, "symmetry": "Ag", "relative_intensity": null, "raman_active": true, "kinetic_energy": "O 61%, P 39%", "motion": "stretches P–O antisymmetrically"}]}}, "structure": {"cell": {"a": 8.915, "b": 5.263, "c": 8.488, "beta": 103.99}, "sites": [["Au", "2a", 0, 0, 0], ["Nb", "2c", 0, 0, 0.5], ["P", "4i", 0.2963, 0, 0.2965], ["O", "4i", 0.1764, 0, 0.4017], ["O", "4i", 0.2245, 0, 0.118], ["O", "8j", 0.0998, 0.2649, 0.6534]], "relaxed_in": "r²SCAN", "starting_structure": "a calculated one from the Alexandria database"}, "ground_state": {"method": "r²SCAN", "program": "dft", "energy_above_hull_meV_per_atom": 30, "magnetic_order": "none"}, "notes_on_the_results": {"notes": ["The second strongest line, at 908 cm⁻¹, is 100% as strong as the strongest, so a small error could make them change places. No line or strength counts as a value, since the structure is unstable.", "The Born charges, as means over directions and each element's atoms, are 0.82 for Au, 6.96 for Nb, 4.93 for P and −2.21 for O. A line's dipole needn't follow from the mean Born charges, since their principal values run from 0.04 to 2.04 for Au and from −4.97 to −0.86 for O.", "An imaginary frequency means that in r²SCAN the crystal would distort along that vibration. Moving the atoms along the vibration at 42i cm⁻¹ would lower the space group to P-1."]}, "run_times": {"this_property": ["r²SCAN DFPT Γ-point phonons, permittivity and Born charges with their ground state (12 atoms, 72 k-points, further k-points of its own for the field's response): 41 s on 16 vCPUs (Intel Xeon)."]}}